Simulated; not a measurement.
{"material": "amorphous Hf₅₁Sc₄₉ oxide", "family": "amorphous high-κ oxides", "design": {"base": "Hf", "second": "Sc", "second_percent": 49, "third": null, "third_percent": 0, "fourth": null, "fourth_percent": 0, "nitrogen": 0}, "nominal_atomic_percent": {"Hf": 18.51, "O": 63.7, "Sc": 17.79}, "method": "One cell of this glass, which learned potentials quenched from the melt and DFT then relaxed. One cell's values scatter about the glass's. Springs kept the hot anions from pairing. So fast a quench leaves more disorder than a real glass has, and the composition may really crystallise or unmix. VASP then calculated the cells in r²SCAN+rVV10 at one k-point, without spin. A cell counts as relaxed if no force is over 0.15 eV/Å. A learned potential proposes how the ions follow a strain or a field, and directions in which it slides are pinned. That can leave one cell's modulus a fifth too high. The moduli are Voigt's averages, an upper bound. Neighbours are counted within 1.32 times the cation's usual distance to its three nearest anions, and their means are over the cations. The mean bond length averages each kind of bond's median. The formation energy is from the elements' crystals and molecules, whose runs had their own cutoff and k-meshes, with no correction. The electrons' responses are plain r²SCAN's. The spectrum is of independent electrons on a finer mesh, with the empty bands raised by HSE06's shift. Tauc's line is fitted where α is 30,000 to 200,000 per cm, and no gap is given where it ends well below the cells' lowest transitions. The index is at 633 nm, from ε∞ in a finite field, with that spectrum's dispersion.", "check_against_measurements": {"summary": "Against measurements on dense films and bulk glasses of oxides and oxynitrides, this method's mean error, and its root-mean-square error in a change, were: density 1% low and 5% (45 cases); Young's modulus 18% low and 21% (29 cases); index 1% high and 3% (34 cases); dielectric constant κ 3% low and 37% (76 cases); Tauc gap 13% low and 23% (31 cases, and 1 with no value). Over amorphous materials of all sorts, they were 1% high and 2% for 50 bond lengths, and 1% high and 13% for 53 coordination numbers. No formation energy or thermal conductivity was compared.", "properties": {"density": {"bar": "met", "least_change_taken_as_resolved": "12%"}, "Young's modulus": {"bar": "missed, with an error in a change of 21% (23% among films), against a bar of 11% and 64% for predicting no change", "least_change_taken_as_resolved": "26%"}, "refractive index": {"bar": "missed, with an error in a change of 4.1% among films, against a bar of 3.5% and 19% for predicting no change", "least_change_taken_as_resolved": "7%"}, "dielectric constant κ": {"bar": "missed, with an error in a change of 37% (45% among films), against a bar of 15% and 90% for predicting no change", "least_change_taken_as_resolved": "57%"}, "Tauc gap": {"bar": "missed, with an error in a change of 23%, against a bar of 9% and 39% for predicting no change", "least_change_taken_as_resolved": "26%"}, "mean bond length": {"bar": "missed, with an error in a change of 2.7% among films, against a bar of 2% and 22% for predicting no change", "least_change_taken_as_resolved": "4%"}, "mean coordination number": {"bar": "missed, with an error in a change of 13% (15% among films), against a bar of 10% and 69% for predicting no change", "least_change_taken_as_resolved": "17%"}}}, "atoms_in_the_cell": {"Hf": 19, "O": 65, "Sc": 18}, "density_g_per_cm3": 7.012, "youngs_modulus_gpa": 155.698, "mean_coordination": 6.27, "mean_bond_length_angstrom": 2.116, "formation_energy_ev_per_atom": -3.772, "static_dielectric_constant": 18.98, "refractive_index": 2.094, "tauc_gap_ev": 5.313, "bulk_modulus_gpa": 145.506, "shear_modulus_gpa": 58.902, "electronic_dielectric_constant": 4.252, "hse06_gap_between_levels_at_gamma_ev": 5.254, "failures": [], "structure_from_the_learned_potential": {"cubic_cell_side_angstrom": 10.764, "positions_angstrom": {"Hf": [[4.89, 5.12, 4.816], [8.667, 8.631, 0.374], [3.838, 2.043, 6.818], [9.562, 3.496, 7.911], [9.757, 2.225, 0.25], [5.197, 6.103, 1.974], [7.162, 0.004, 5.499], [4.739, 1.917, 3.396], [7.73, 5.738, 10.172], [9.718, 0.108, 8.501], [6.605, 8.732, 3.095], [10.151, 8.102, 6.307], [4.098, 4.629, 9.185], [1.822, 5.658, 6.979], [1.532, 1.558, 2.691], [2.135, 7.066, 3.751], [6.482, 0.395, 0.764], [10.694, 4.383, 3.924], [7.954, 3.078, 4.937]], "O": [[7.597, 10.215, 9.954], [1.466, 5.705, 0.189], [10.67, 1.761, 7.586], [5.947, 5.373, 9.196], [10.053, 9.346, 9.8], [3.191, 0.561, 3.66], [0.537, 0.215, 4.0], [6.616, 5.22, 0.991], [7.841, 10.713, 7.395], [7.761, 9.897, 1.75], [5.066, 8.875, 8.06], [8.736, 3.868, 3.262], [8.711, 4.066, 0.443], [8.371, 9.426, 4.236], [2.824, 9.196, 6.761], [6.145, 8.962, 5.259], [2.174, 9.022, 9.903], [3.174, 1.14, 8.766], [7.205, 7.67, 10.029], [0.172, 6.098, 2.679], [2.191, 1.103, 6.149], [0.657, 8.295, 4.59], [5.609, 6.331, 6.57], [10.727, 3.574, 9.835], [2.951, 3.313, 10.312], [3.337, 6.395, 5.537], [8.016, 7.493, 2.223], [4.654, 10.361, 0.335], [2.37, 0.303, 1.181], [4.007, 5.648, 0.37], [1.144, 5.539, 4.997], [3.185, 2.695, 2.207], [5.659, 4.141, 3.139], [9.795, 3.57, 5.687], [5.287, 3.245, 7.941], [2.911, 3.75, 7.624], [5.573, 2.089, 1.575], [6.524, 1.688, 4.444], [9.2, 6.766, 4.95], [9.431, 6.711, 0.048], [7.727, 2.863, 7.017], [10.63, 0.977, 1.633], [0.601, 3.566, 1.861], [5.566, 10.537, 2.853], [4.236, 3.166, 5.127], [3.065, 6.225, 8.605], [10.238, 9.127, 1.776], [2.399, 7.975, 1.808], [0.348, 0.942, 9.905], [8.411, 5.093, 8.36], [6.929, 4.769, 5.398], [10.489, 10.031, 6.815], [5.458, 0.799, 6.704], [1.037, 2.775, 4.266], [5.198, 8.085, 1.746], [5.907, 6.763, 3.884], [3.372, 8.657, 4.173], [8.142, 1.654, 1.433], [0.571, 7.1, 7.41], [8.213, 7.975, 7.095], [3.45, 5.547, 3.027], [8.907, 1.136, 4.837], [0.569, 4.304, 7.615], [5.775, 1.603, 9.969], [8.689, 1.897, 9.243]], "Sc": [[2.564, 4.388, 1.322], [1.482, 2.641, 8.816], [0.149, 1.51, 5.594], [7.222, 3.484, 1.83], [3.852, 1.464, 0.025], [0.806, 10.035, 0.341], [3.715, 9.634, 2.108], [6.631, 4.663, 7.449], [10.484, 5.205, 0.761], [7.298, 6.992, 5.549], [2.614, 7.197, 10.601], [9.362, 0.062, 2.95], [4.407, 8.111, 6.172], [6.966, 8.897, 8.464], [6.7, 1.57, 8.289], [9.75, 7.669, 3.203], [3.367, 9.839, 8.549], [2.106, 10.052, 5.071]]}}, "structure_relaxed_by_dft": {"cubic_cell_side_angstrom": 10.746, "positions_angstrom": {"Hf": [[4.868, 5.106, 4.811], [8.651, 8.618, 0.378], [3.835, 2.046, 6.814], [9.544, 3.5, 7.895], [9.741, 2.227, 0.252], [5.186, 6.1, 1.979], [7.152, 0.008, 5.501], [4.724, 1.916, 3.391], [7.721, 5.727, 10.158], [9.697, 0.111, 8.494], [6.583, 8.724, 3.104], [10.133, 8.08, 6.291], [4.09, 4.629, 9.172], [1.83, 5.648, 6.969], [1.523, 1.559, 2.687], [2.132, 7.05, 3.744], [6.477, 0.394, 0.766], [10.66, 4.392, 3.927], [7.938, 3.07, 4.928]], "O": [[7.598, 10.201, 9.943], [1.467, 5.694, 0.173], [10.638, 1.755, 7.58], [5.941, 5.357, 9.193], [10.038, 9.333, 9.789], [3.178, 0.564, 3.665], [0.526, 0.213, 3.995], [6.6, 5.219, 0.993], [7.831, 10.692, 7.393], [7.75, 9.882, 1.768], [5.061, 8.854, 8.042], [8.717, 3.861, 3.252], [8.691, 4.061, 0.431], [8.382, 9.373, 4.242], [2.831, 9.203, 6.753], [6.143, 8.953, 5.25], [2.181, 9.017, 9.898], [3.172, 1.151, 8.74], [7.195, 7.658, 10.011], [0.199, 6.088, 2.669], [2.176, 1.123, 6.145], [0.657, 8.281, 4.587], [5.593, 6.308, 6.561], [10.705, 3.573, 9.804], [2.938, 3.31, 10.294], [3.33, 6.391, 5.53], [7.995, 7.48, 2.223], [4.642, 10.334, 0.32], [2.369, 0.307, 1.183], [3.999, 5.628, 0.369], [1.149, 5.525, 4.997], [3.176, 2.697, 2.206], [5.646, 4.132, 3.13], [9.774, 3.567, 5.682], [5.273, 3.235, 7.939], [2.919, 3.77, 7.598], [5.545, 2.088, 1.558], [6.513, 1.69, 4.421], [9.199, 6.707, 4.934], [9.413, 6.708, 0.069], [7.708, 2.861, 6.999], [10.605, 0.973, 1.635], [0.59, 3.546, 1.833], [5.551, 10.527, 2.845], [4.228, 3.152, 5.113], [3.07, 6.236, 8.592], [10.229, 9.113, 1.781], [2.406, 7.947, 1.807], [0.351, 0.946, 9.895], [8.393, 5.094, 8.34], [6.915, 4.762, 5.382], [10.463, 10.005, 6.812], [5.461, 0.8, 6.678], [1.017, 2.775, 4.252], [5.2, 8.079, 1.735], [5.891, 6.757, 3.883], [3.371, 8.645, 4.165], [8.116, 1.654, 1.412], [0.564, 7.081, 7.405], [8.197, 7.95, 7.071], [3.447, 5.534, 3.028], [8.886, 1.122, 4.841], [0.579, 4.284, 7.587], [5.761, 1.596, 9.949], [8.665, 1.898, 9.227]], "Sc": [[2.556, 4.381, 1.321], [1.471, 2.636, 8.786], [0.149, 1.516, 5.594], [7.197, 3.484, 1.82], [3.855, 1.471, 0.031], [0.808, 10.017, 0.339], [3.702, 9.611, 2.094], [6.613, 4.652, 7.439], [10.47, 5.192, 0.743], [7.297, 6.95, 5.526], [2.62, 7.178, 10.562], [9.362, 0.042, 2.962], [4.404, 8.104, 6.159], [6.956, 8.874, 8.448], [6.697, 1.571, 8.276], [9.732, 7.648, 3.191], [3.377, 9.833, 8.548], [2.1, 10.039, 5.063]]}}, "run_times": ["melt and quench on the learned potential PET-MAD-S 1.6 (with VASP's single points, to correct its pressure), 6 runs (99 to 102 atoms): 4,154 to 8,213 s each on 4 vCPUs (AMD EPYC, Intel Xeon).", "r²SCAN+rVV10 relaxation in VASP, 6 runs (99 to 102 atoms): 336 to 655 s each on 16 vCPUs (AMD EPYC, Intel Xeon).", "r²SCAN response to a field in VASP, 4 runs (99 to 102 atoms): 1,469 to 3,543 s each on 16 vCPUs (AMD EPYC).", "r²SCAN+rVV10 force constants in VASP, 4 runs (99 to 102 atoms): 795 to 842 s each on 16 vCPUs (AMD EPYC, Intel Xeon).", "r²SCAN+rVV10 elastic constants in VASP, 6 runs (99 to 102 atoms): 792 to 2,202 s each on 16 vCPUs (AMD EPYC, Intel Xeon).", "HSE06 levels in VASP, 4 runs (99 to 102 atoms): 155 to 380 s each on 16 vCPUs (AMD EPYC).", "r²SCAN optical spectrum in VASP, 4 runs (99 to 102 atoms): 543 to 980 s each on 16 vCPUs (AMD EPYC, Intel Xeon)."]}